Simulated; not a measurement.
{"formula": "BaSr6Ca5", "space_group": "Immm", "property": "electric field gradients and quadrupole couplings", "method": {"name": "r²SCAN", "program": "dft", "known_error": "In our tests on 74 crystals, none a known magnet or with a U, 83 quadrupole couplings lay typically 10% from the measured ones, but small ones can be far off, and in four salts with nearly degenerate d orbitals Fe's Mössbauer splittings were mostly 1.6 to 3 times too large."}, "notes": ["The gradients are for atoms at rest. Vzz is the tensor's principal value of largest size. A coupling is the size of eQVzz/h, for the isotope's tabulated quadrupole moment Q (Stone, IAEA, INDC(NDS)-0833, 2021). A site's number counts its element's sites in the structure's order.", "The gradients are those of the magnetic state, whose order, uneven filling of the orbitals or slight distortion can give a site a gradient or an asymmetry that the structure's symmetry forbids. Where it makes a site's atoms differ, the largest is given. An NQR line leaves out the hyperfine field of that order, which would split it."], "caution": "Some of these results are doubtful; see the notes after them.", "structure": {"cell": {"a": 5.943, "b": 11.765, "c": 17.71}, "sites": [["Ba", "2a", 0, 0, 0], ["Sr", "4h", 0, 0.2372, 0.5], ["Sr", "8l", 0, 0.2561, 0.1683], ["Ca", "2d", 0.5, 0, 0.5], ["Ca", "4i", 0, 0, 0.3292], ["Ca", "4j", 0.5, 0, 0.1697]], "relaxed_in": "r²SCAN", "starting_structure": "a calculated one from the Alexandria database"}, "values": {"sites": {"Ba": {"Vzz_1e21_V_per_m2": -1.72, "asymmetry": 0.66, "Vzz_axis": "along a", "isotope": "137Ba", "quadrupole_coupling_size_MHz": 9.8, "highest_NQR_line_MHz": 5.25}, "Sr1": {"Vzz_1e21_V_per_m2": 0.62, "asymmetry": 0.81, "isotope": "87Sr", "quadrupole_coupling_size_MHz": 4.58, "highest_NQR_line_MHz": 0.722}, "Sr2": {"Vzz_1e21_V_per_m2": 1.24, "asymmetry": 0.85, "isotope": "87Sr", "quadrupole_coupling_size_MHz": 9.14, "highest_NQR_line_MHz": 1.43}, "Ca1": {"Vzz_1e21_V_per_m2": 0.12, "asymmetry": 0.15, "isotope": "43Ca", "quadrupole_coupling_size_MHz": 0.12, "highest_NQR_line_MHz": 0.026}, "Ca2": {"Vzz_1e21_V_per_m2": 0.38, "asymmetry": 0.4, "isotope": "43Ca", "quadrupole_coupling_size_MHz": 0.375, "highest_NQR_line_MHz": 0.079}, "Ca3": {"Vzz_1e21_V_per_m2": -0.25, "asymmetry": 0.61, "isotope": "43Ca", "quadrupole_coupling_size_MHz": 0.247, "highest_NQR_line_MHz": 0.051}}}, "ground_state": {"method": "r²SCAN", "program": "dft", "energy_above_hull_meV_per_atom": 35, "magnetic_order": "ferromagnetic", "kind_of_order_is_decided_in_this_method": false}, "notes_on_the_results": {"notes": ["At Sr1, Sr2, Ca1, Ca2 and Ca3, a coarser mesh of k-points may change the gradient by up to a quarter, or by 0.04 × 10²¹ V/m² where it is small.", "Where the asymmetry is near 1, Vzz's sign and axis say little.", "The remaining notes are on the crystal's structure and ground state.", "The magnetic order is undecided, since the lowest states are too close to rank with confidence. DFT often gives a metal weak moments that the real one lacks, so this one's may not be real."]}, "run_times": {"this_property": ["r²SCAN single point with electric field gradients, 2 runs (12 atoms, spin-polarised): 66 s (144 k-points) and 1.9 min (324 k-points) on 16 vCPUs (AMD EPYC)."]}}